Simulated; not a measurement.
{"material": "amorphous Hf₈₂Nb₁₈ oxide", "family": "amorphous high-κ oxides", "design": {"base": "Hf", "second": "Nb", "second_percent": 18, "third": null, "third_percent": 0, "fourth": null, "fourth_percent": 0, "nitrogen": 0}, "nominal_atomic_percent": {"Hf": 26.54, "Nb": 5.83, "O": 67.64}, "method": "One cell of this glass, which learned potentials quenched from the melt and DFT then relaxed. One cell's values scatter about the glass's. Springs kept the hot anions from pairing. So fast a quench leaves more disorder than a real glass has, and the composition may really crystallise or unmix. VASP then calculated the cells in r²SCAN+rVV10 at one k-point, without spin. A cell counts as relaxed if no force is over 0.15 eV/Å. A learned potential proposes how the ions follow a strain or a field, and directions in which it slides are pinned. That can leave one cell's modulus a fifth too high. The moduli are Voigt's averages, an upper bound. Neighbours are counted within 1.32 times the cation's usual distance to its three nearest anions, and their means are over the cations. The mean bond length averages each kind of bond's median. The formation energy is from the elements' crystals and molecules, whose runs had their own cutoff and k-meshes, with no correction. The electrons' responses are plain r²SCAN's. The spectrum is of independent electrons on a finer mesh, with the empty bands raised by HSE06's shift. Tauc's line is fitted where α is 30,000 to 200,000 per cm, and no gap is given where it ends well below the cells' lowest transitions. The index is at 633 nm, from ε∞ in a finite field, with that spectrum's dispersion.", "check_against_measurements": {"summary": "Against measurements on dense films and bulk glasses of oxides and oxynitrides, this method's mean error, and its root-mean-square error in a change, were: density 1% low and 5% (45 cases); Young's modulus 18% low and 21% (29 cases); index 1% high and 3% (34 cases); dielectric constant κ 3% low and 37% (76 cases); Tauc gap 13% low and 23% (31 cases, and 1 with no value). Over amorphous materials of all sorts, they were 1% high and 2% for 50 bond lengths, and 1% high and 13% for 53 coordination numbers. No formation energy or thermal conductivity was compared.", "properties": {"density": {"bar": "met", "least_change_taken_as_resolved": "12%"}, "Young's modulus": {"bar": "missed, with an error in a change of 21% (23% among films), against a bar of 11% and 64% for predicting no change", "least_change_taken_as_resolved": "26%"}, "refractive index": {"bar": "missed, with an error in a change of 4.1% among films, against a bar of 3.5% and 19% for predicting no change", "least_change_taken_as_resolved": "7%"}, "dielectric constant κ": {"bar": "missed, with an error in a change of 37% (45% among films), against a bar of 15% and 90% for predicting no change", "least_change_taken_as_resolved": "57%"}, "Tauc gap": {"bar": "missed, with an error in a change of 23%, against a bar of 9% and 39% for predicting no change", "least_change_taken_as_resolved": "26%"}, "mean bond length": {"bar": "missed, with an error in a change of 2.7% among films, against a bar of 2% and 22% for predicting no change", "least_change_taken_as_resolved": "4%"}, "mean coordination number": {"bar": "missed, with an error in a change of 13% (15% among films), against a bar of 10% and 69% for predicting no change", "least_change_taken_as_resolved": "17%"}}}, "atoms_in_the_cell": {"Hf": 27, "Nb": 6, "O": 69}, "density_g_per_cm3": 8.641, "youngs_modulus_gpa": 140.917, "mean_coordination": 6.424, "mean_bond_length_angstrom": 2.092, "formation_energy_ev_per_atom": -3.544, "static_dielectric_constant": 21.66, "refractive_index": 2.154, "tauc_gap_ev": 4.151, "bulk_modulus_gpa": 118.183, "shear_modulus_gpa": 54.146, "electronic_dielectric_constant": 4.476, "hse06_gap_between_levels_at_gamma_ev": 4.265, "failures": [], "structure_from_the_learned_potential": {"cubic_cell_side_angstrom": 10.805, "positions_angstrom": {"Hf": [[8.251, 5.356, 8.163], [2.018, 10.44, 6.346], [9.445, 2.653, 2.895], [3.928, 7.754, 5.401], [7.43, 8.323, 6.863], [7.594, 1.042, 10.777], [3.705, 2.221, 4.984], [5.303, 5.044, 6.896], [2.299, 3.629, 9.073], [4.83, 5.125, 3.529], [2.598, 0.313, 10.356], [5.484, 9.709, 0.482], [6.375, 7.865, 3.159], [5.813, 6.183, 0.285], [9.429, 5.92, 1.848], [3.163, 10.268, 2.792], [7.32, 2.919, 5.727], [4.041, 2.603, 1.221], [0.133, 7.624, 5.957], [8.355, 8.235, 10.518], [5.851, 3.336, 9.478], [8.418, 5.791, 4.904], [10.492, 10.354, 1.71], [5.431, 0.416, 7.544], [10.626, 10.521, 8.671], [1.43, 5.218, 4.138], [0.556, 2.54, 5.77]], "Nb": [[2.075, 5.726, 0.889], [9.47, 10.742, 5.347], [9.887, 2.894, 10.33], [4.109, 8.374, 8.626], [6.582, 0.421, 3.44], [0.707, 7.26, 9.161]], "O": [[8.083, 7.408, 8.593], [5.371, 7.921, 9.974], [7.395, 2.142, 3.579], [6.44, 5.362, 9.29], [1.809, 0.177, 8.472], [8.757, 4.563, 3.23], [2.32, 3.708, 5.164], [2.909, 5.321, 2.745], [3.478, 9.138, 6.978], [9.635, 4.289, 9.163], [0.277, 6.694, 0.125], [1.247, 3.239, 7.472], [4.443, 6.895, 7.48], [9.257, 1.963, 5.418], [6.294, 1.415, 9.007], [5.496, 1.151, 0.774], [6.889, 3.702, 7.648], [8.17, 6.266, 0.295], [6.636, 1.037, 6.079], [4.669, 0.79, 3.84], [7.277, 9.929, 10.143], [0.838, 2.462, 10.043], [2.701, 1.156, 1.618], [3.718, 6.489, 0.591], [10.488, 5.886, 4.893], [4.324, 10.288, 9.387], [8.834, 4.368, 6.338], [7.047, 6.234, 6.666], [4.367, 3.19, 3.139], [4.472, 7.281, 3.472], [7.424, 0.036, 1.826], [0.096, 0.672, 6.735], [0.619, 10.629, 10.69], [6.618, 4.666, 4.749], [6.149, 5.906, 2.27], [5.12, 3.174, 5.95], [1.947, 6.95, 5.26], [8.288, 7.045, 3.208], [3.484, 9.665, 0.839], [9.414, 1.479, 1.101], [5.195, 4.143, 0.435], [5.34, 9.639, 2.632], [4.207, 4.1, 8.359], [0.1, 9.54, 5.093], [6.646, 8.115, 1.121], [0.62, 5.948, 2.356], [9.962, 3.921, 1.174], [2.447, 3.94, 0.593], [1.851, 1.177, 4.946], [1.305, 9.704, 2.505], [8.827, 9.954, 7.01], [8.938, 7.663, 5.683], [7.652, 3.021, 10.522], [9.443, 8.755, 1.312], [3.562, 2.126, 9.953], [4.195, 5.652, 5.35], [2.422, 8.133, 9.408], [7.756, 10.114, 4.422], [9.276, 1.126, 9.399], [0.807, 8.859, 7.463], [9.944, 0.616, 3.425], [3.7, 0.934, 6.651], [2.994, 9.461, 4.655], [1.85, 5.555, 9.491], [10.611, 6.47, 7.723], [0.23, 3.369, 3.876], [6.055, 8.157, 5.224], [5.927, 9.33, 7.688], [10.13, 8.691, 9.499]]}}, "structure_relaxed_by_dft": {"cubic_cell_side_angstrom": 10.759, "positions_angstrom": {"Hf": [[8.189, 5.271, 8.167], [2.031, 10.42, 6.32], [9.399, 2.648, 2.858], [3.935, 7.737, 5.394], [7.431, 8.263, 6.844], [7.553, 1.053, 10.726], [3.652, 2.253, 4.98], [5.276, 5.031, 6.907], [2.264, 3.634, 9.038], [4.854, 5.109, 3.527], [2.571, 0.329, 10.304], [5.488, 9.712, 0.53], [6.397, 7.861, 3.166], [5.811, 6.143, 0.288], [9.399, 5.913, 1.816], [3.122, 10.23, 2.791], [7.255, 2.884, 5.701], [3.987, 2.623, 1.231], [0.157, 7.582, 5.928], [8.31, 8.194, 10.449], [5.752, 3.26, 9.437], [8.418, 5.736, 4.897], [10.452, 10.268, 1.695], [5.352, 0.343, 7.477], [10.569, 10.482, 8.607], [1.45, 5.208, 4.134], [0.502, 2.543, 5.754]], "Nb": [[2.068, 5.735, 0.906], [9.422, 10.659, 5.287], [9.864, 2.865, 10.265], [4.127, 8.363, 8.623], [6.497, 0.413, 3.527], [0.723, 7.249, 9.116]], "O": [[8.072, 7.329, 8.562], [5.393, 7.897, 9.951], [7.358, 2.119, 3.549], [6.335, 5.323, 9.207], [1.799, 0.188, 8.433], [8.734, 4.542, 3.209], [2.281, 3.717, 5.203], [2.915, 5.301, 2.727], [3.643, 9.241, 6.956], [9.657, 4.28, 9.118], [0.245, 6.656, 0.126], [1.172, 3.241, 7.467], [4.396, 6.889, 7.454], [9.178, 1.91, 5.403], [6.268, 1.381, 8.867], [5.456, 1.228, 0.679], [6.838, 3.661, 7.621], [8.098, 6.219, 0.271], [6.506, 0.935, 5.883], [4.589, 0.808, 3.825], [7.276, 9.901, 10.113], [0.864, 2.389, 10.017], [2.651, 1.162, 1.614], [3.714, 6.484, 0.588], [10.469, 5.809, 4.925], [4.318, 10.27, 9.362], [8.803, 4.286, 6.326], [7.044, 6.185, 6.632], [4.322, 3.193, 3.146], [4.486, 7.254, 3.476], [7.258, 0.052, 1.815], [0.102, 0.665, 6.682], [0.605, 10.556, 10.646], [6.612, 4.617, 4.719], [6.158, 5.898, 2.273], [5.109, 3.164, 5.931], [1.968, 6.932, 5.225], [8.284, 7.007, 3.206], [3.482, 9.649, 0.85], [9.339, 1.456, 1.077], [5.166, 4.135, 0.452], [5.287, 9.609, 2.679], [4.142, 4.082, 8.31], [0.111, 9.489, 5.049], [6.633, 8.11, 1.142], [0.616, 5.957, 2.373], [9.929, 3.9, 1.158], [2.412, 3.937, 0.581], [1.827, 1.184, 4.9], [1.291, 9.585, 2.49], [8.814, 9.901, 6.998], [8.925, 7.625, 5.639], [7.607, 3.029, 10.413], [9.409, 8.663, 1.304], [3.558, 2.151, 9.895], [4.195, 5.632, 5.34], [2.422, 8.159, 9.386], [7.754, 9.972, 4.352], [9.242, 1.137, 9.329], [0.863, 8.824, 7.407], [9.924, 0.612, 3.397], [3.634, 1.014, 6.647], [2.973, 9.424, 4.661], [1.85, 5.57, 9.439], [10.6, 6.451, 7.678], [0.233, 3.34, 3.845], [6.039, 8.134, 5.24], [5.991, 9.263, 7.75], [10.082, 8.657, 9.438]]}}, "run_times": ["melt and quench on the learned potential PET-MAD-S 1.6 (with VASP's single points, to correct its pressure), 6 runs (102 atoms): 7,033 to 10,134 s each on 4 vCPUs (AMD EPYC).", "r²SCAN+rVV10 relaxation in VASP, 6 runs (102 atoms): 496 to 2,110 s each on 16 vCPUs (AMD EPYC).", "r²SCAN response to a field in VASP, 4 runs (102 atoms): 2,289 to 3,598 s each on 16 vCPUs (AMD EPYC, Intel Xeon).", "r²SCAN+rVV10 force constants in VASP, 4 runs (102 atoms): 687 to 1,152 s each on 16 vCPUs (AMD EPYC).", "r²SCAN+rVV10 elastic constants in VASP, 6 runs (102 atoms): 1,010 to 1,857 s each on 16 vCPUs (AMD EPYC, Intel Xeon).", "HSE06 levels in VASP, 4 runs (102 atoms): 216 to 441 s each on 16 vCPUs (AMD EPYC, Intel Xeon).", "r²SCAN optical spectrum in VASP, 4 runs (102 atoms): 672 to 1,173 s each on 16 vCPUs (AMD EPYC)."]}